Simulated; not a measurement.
{"formula": "Y3IrPt2Sn3", "space_group": "P-62m", "property": "Bader charges", "method": {"name": "r²SCAN, with Bader's analysis of the density", "program": "our DFT code", "known_error": "In our tests on over 100 crystals, our DFT code's and VASP's mean charges of an element differed by 0.01 e in the median, and by about 0.3 e at most, in perchlorates, where our DFT code's match a calculation with all the electrons."}, "notes": ["A Bader charge is not an oxidation state: in a salt it's usually smaller, and in an alloy it also counts how the atoms share the space.", "Our own script averages the atoms' charges, and gives any maximum of the density on a bond between two like atoms of a non-metal or metalloid to those atoms.", "Electrons between the atoms, as in an electride, count as an atom's unless the density has a maximum there.", "The values leave out spin–orbit coupling."], "values": {"mean_charges_e": {"Y": 1.75, "Ir": -1.63, "Pt": -1.87, "Sn": 0.04}, "mean_basin_volumes_Å3": {"Y": 15.1, "Ir": 24.2, "Pt": 28.6, "Sn": 22.2}}, "structure": {"cell": {"a": 7.458, "c": 4.01}, "sites": [["Y", "3f", 0.4048, 0, 0], ["Ir", "1a", 0, 0, 0], ["Pt", "2d", "1/3", "2/3", 0.5], ["Sn", "3g", 0.7453, 0, 0.5]], "relaxed_in": "r²SCAN", "starting_structure": "a calculated one from the Open Quantum Materials Database"}, "ground_state": {"method": "r²SCAN", "program": "our DFT code", "energy_above_hull_meV_per_atom": 0, "magnetic_order": "none"}, "run_times": {"this_property": ["Our DFT code, r²SCAN single point with Bader charges (9 atoms, 637 k-points): 39 s on 4 vCPUs (AMD EPYC)."]}}